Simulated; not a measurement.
{"formula": "LaYGa", "space_group": "P4/nmm", "property": "magnetic ground state among collinear orders", "method": {"name": "r²SCAN", "program": "dft", "known_error": "On metals with no moment on V to Ni or in an f shell in our tests, it told rightly whether a magnet has a net moment or is an antiferromagnet in 4 of 7, gave moments to 7 of 18 that have no magnetic order, and made weak magnets' moments several times too large. Its competing phases and elements may have used any of our builds. Put on one zero, their energies agreed within 0.13 meV per atom in nine of ten, but about one magnetic run in fifty ended in another state."}, "notes": ["The moments are spins alone, and a site's is that within a sphere whose radius is about 0.4 of its atom's shortest bond.", "The polarisation is averaged over about 0.1 eV.", "r²SCAN can give a metal moments that are too large, or that the real one lacks, and can choose the wrong order."], "caution": "Some of these results are doubtful; see the notes after them.", "structure": {"origin_choice": 2, "cell": {"a": 4.733, "c": 7.934}, "sites": [["La", "2c", 0.25, 0.25, 0.3628], ["Y", "2a", 0.75, 0.25, 0], ["Ga", "2c", 0.25, 0.25, 0.7568]], "relaxed_in": "r²SCAN", "starting_structure": "a calculated one from the Alexandria database"}, "values": {"magnetic_order": "ferromagnetic", "kind_of_order_is_decided_in_this_method": true, "net_moment_μB_per_formula_unit": 1.07, "magnetisation_T": 0.14, "site_moments_μB": {"La": 0.21, "Y": 0.27, "Ga": -0.1}, "spin_polarisation_at_fermi_level_percent": 84, "list_of_orders": [{"order": "parallel spins", "energy_meV_per_magnetic_atom": 0}, {"order": "another order (0.1 μB on La)", "energy_meV_per_magnetic_atom": 33}, {"order": "spins opposed in all of the La–La pairs at 6.66 Å (no moment on Y)", "energy_meV_per_magnetic_atom": 36}, {"order": "no moments", "energy_meV_per_magnetic_atom": 52}]}, "ground_state": {"method": "r²SCAN", "program": "dft", "energy_above_hull_meV_per_atom": 50}, "notes_on_the_results": {"notes": ["By their coarse meshes of k-points, the list's energies can be several meV off.", "Another structure of this formula, one built by analogy with a form of CaYGa, in space group Pnma, lies 48 meV per atom below the crystal.", "This is the lowest state found from 13 collinear starts. The list's distances and energies, per La or Y atom, are from rougher runs with fewer k-points, on the structure relaxed from parallel spins. With the two compared states relaxed and with the full k-points, the best other state lies 18.8 meV per La or Y atom higher.", "The best other state, which lay at +33 meV per La or Y atom in the rougher runs, has relaxed into a structure that differs from the ground state's by a strain of up to 3.2% and shifts of up to 0.05 Å. A start with parallel spins that is relaxed from there reaches no clearly lower form."]}}